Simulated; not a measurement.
{"formula": "Rb2AgGdF6", "space_group": "Fm-3m", "property": "relaxed structure and formation energy", "method": {"name": "r²SCAN", "program": "dft", "known_error": "On oxides and halides in our tests, it missed measured formation enthalpies by 0.07 eV per atom and volumes by 1% on average. Its competing phases and elements may have used any of our builds. Put on one zero, their energies agreed within 0.13 meV per atom in nine of ten, but about one magnetic run in fifty ended in another state."}, "notes": ["A learned potential took the relaxation's first steps, and DFT finished it. No distortion of lower symmetry was looked for, except any that an order of spins or orbitals brings, so the crystal may be unstable against one.", "The hull is built from a list of measured and predicted phases of these elements, in the same method. Most of those were relaxed by a learned potential and then loosely by DFT, which in a few left the potential's cell as it was.", "In our tests the cohesive energies of 22 transition metals missed by 0.4 eV per atom on average, and a compound carries its elements' errors in proportion.", "Our list of phases has no other structure of this formula, so none was compared.", "The gap of a halide in r²SCAN is typically 25 to 35% too narrow, by our tests.", "r²SCAN can choose the wrong magnetic order, or give one to a crystal that really has none."], "caution": "Some of these results are doubtful; see the notes after them.", "structure": {"cell": {"a": 9.187}, "sites": [["Rb", "8c", 0.25, 0.25, 0.25], ["Ag", "4a", 0, 0, 0], ["Gd", "4b", 0.5, 0.5, 0.5], ["F", "24e", 0.2609, 0, 0]], "relaxed_in": "r²SCAN", "before_relaxation": {"source": "a guess, made by putting other elements into another crystal's structure, and relaxing or resizing it with learned potentials", "space_group": "Fm-3m", "cell": {"a": 9.163}, "sites": [["Rb", "8c", 0.25, 0.25, 0.25], ["Ag", "4a", 0, 0, 0], ["Gd", "4b", 0.5, 0.5, 0.5], ["F", "24e", 0.2604, 0, 0]]}}, "values": {"formation_energy_eV_per_atom": -3.119, "energy_above_hull_meV_per_atom": 73, "cohesive_energy_eV_per_atom": 4.49, "band_gap_eV": 3.12, "gap_is_direct": false, "least_direct_gap_eV": 3.43, "density_g_per_cm3": 4.71, "volume_Å3_per_atom": 19.39, "magnetic_order": "ferromagnetic", "kind_of_order_is_decided_in_this_method": false, "net_moment_μB_per_formula_unit": 7.0, "dimensions_of_bonding": 3, "is_polar": false, "nearest_neighbours_Å": {"Gd–F": 2.2, "Ag–F": 2.4, "Rb–F": 3.25}, "neighbours": {"Rb": "12 F at 3.25 Å [RbF₁₂ cuboctahedron]", "Ag": "6 F at 2.40 Å [AgF₆ octahedron]", "Gd": "6 F at 2.20 Å [GdF₆ octahedron]", "F": "1 Gd at 2.20 Å, 1 Ag at 2.40 Å and 4 Rb at 3.25 Å"}, "shortest_distances_of_other_pairs_Å": {"Rb–Ag": 3.98, "Rb–Gd": 3.98}, "lowest_mixture_of_other_formulas": [{"formula": "Rb2GdF5", "space_group": "Pnma", "share_of_atoms": 0.667, "formation_energy_eV_per_atom": -3.698, "structure_is_by_analogy": true}, {"formula": "Ag5F4", "space_group": "C2/m", "share_of_atoms": 0.15, "formation_energy_eV_per_atom": -1.064, "structure_is_from": "our own calculations"}, {"formula": "RbGdF4", "space_group": "Pnma", "share_of_atoms": 0.1, "formation_energy_eV_per_atom": -3.948, "structure_is_by_analogy": true}, {"formula": "RbAgF3", "space_group": "I4/mcm", "share_of_atoms": 0.083, "formation_energy_eV_per_atom": -2.067, "structure_is_from": "the Materials Project"}], "energy_above_that_mixture_meV_per_atom": 73}, "notes_on_the_results": {"notes": ["The lowest orders that were compared lie within 1 meV per magnetic atom of each other, so in this method the crystal would order only below about 10 K, if at all, unless other pairs of spins couple more strongly.", "Through its 6 F, Ag shares corners with 6 Gd. Through its 6 F, Gd shares corners with 6 Ag. That count leaves out Rb.", "The formation energy is relative to bcc Rb, fcc Ag, ferromagnetic hcp Gd and F₂ molecules.", "The relaxed crystal is itself among the listed phases, one built by analogy with a form of Rb₂AgYF₆.", "The magnetic order is undecided, since the lowest states are too close to rank with confidence.", "The band gap is indirect, from L to Γ. Both edges of the gap belong to the majority spin. The least direct gap within one spin lies at Γ."]}, "run_times": {"relaxation_and_ground_state": ["The learned potential PET-OMat, first guess at the structure, which DFT may not use (10 atoms): 11 s on 4 vCPUs (AMD EPYC).", "r²SCAN single point, 6 runs (spin-polarised): from 9 s (10 atoms, 3×3×3 k-mesh, light settings) to 34 s (20 atoms, 32 k-points, light settings) on 4 vCPUs (Intel Xeon), summing to 1.8 min.", "r²SCAN single point (20 atoms, 108 k-points, spin-polarised): 19 s on 16 vCPUs (Intel Xeon).", "r²SCAN relaxation (10 atoms, 4×4×4 k-mesh, spin-polarised, 5 steps): 18 s on 4 vCPUs (Intel Xeon).", "r²SCAN single point with band energies, 2 runs (10 atoms, 6×6×6 k-mesh, spin-polarised): 19 s (bands at 12 k-points) and 28 s (bands at 32 k-points) on 4 vCPUs (Intel Xeon).", "Together these used 17 vCPU-minutes."]}}